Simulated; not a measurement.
{"formula": "Mg2Ta2O7", "space_group": "P-1", "property": "shifts of the vibrations at Γ with pressure", "method": {"name": "harmonic modes at Γ, from force constants by perturbation theory in r²SCAN, in cells with 2% less and more volume, with the shape and atoms relaxed", "program": "The DFT code, with our own scripts for the modes and their slopes", "known_error": "In our tests on 14 insulators without moments, half of 62 measured slopes, all under 10 cm⁻¹ per GPa, were met within 0.4, and nine in ten within 1.1."}, "notes": ["A Grüneisen parameter is −d ln ν/d ln V, and a slope is that times the frequency over the bulk modulus, both at zero pressure and 0 K.", "In our tests, two codes' Grüneisen parameters differed by up to 0.15 for lines above 170 cm⁻¹, and mostly by up to 0.4 for those from 90 to 150, and none under 90 was compared. For a line near 90 cm⁻¹ that pressure softens fast, they were −5.9 and −4.4.", "Polar modes are taken at their transverse frequencies.", "The cell's angles change too, so the axes' changes needn't add up to the volume's.", "The values leave out spin–orbit coupling.", "The remaining notes are on the crystal's structure and ground state.", "In a wide-gap oxide of Ti, V, Nb, Ta, Mo or W, the gap in r²SCAN is typically 0 to 15% below the measured edge of absorption, by our tests."], "values": {"highest_mode_slope_cm-1_per_GPa": 5.0, "highest_mode_gruneisen_parameter": 0.68, "least_gruneisen_parameter_of_modes_from_50_cm-1": null, "modes": [{"frequency_cm-1": 107, "symmetry": "Ag", "allowed_in": "Raman", "gruneisen_parameter": null, "slope_cm-1_per_GPa": null, "kinetic_energy_and_motion": "O 60%, Mg 31%"}, {"frequency_cm-1": 130, "symmetry": "Ag", "allowed_in": "Raman", "gruneisen_parameter": 0.2, "slope_cm-1_per_GPa": 0.3, "kinetic_energy_and_motion": "Ta 88%"}, {"frequency_cm-1": 138, "symmetry": "Au", "allowed_in": "infrared", "gruneisen_parameter": -2.3, "slope_cm-1_per_GPa": -2.6, "kinetic_energy_and_motion": "O 71%, Mg 26%"}, {"frequency_cm-1": 170, "symmetry": "Au", "allowed_in": "infrared", "gruneisen_parameter": -1.17, "slope_cm-1_per_GPa": -1.7, "kinetic_energy_and_motion": "O 71%, Mg 23%"}, {"frequency_cm-1": 178, "symmetry": "Ag", "allowed_in": "Raman", "gruneisen_parameter": 0.56, "slope_cm-1_per_GPa": 0.8, "kinetic_energy_and_motion": "Ta 61%, Mg 26%"}, {"frequency_cm-1": 183, "symmetry": "Au", "allowed_in": "infrared", "gruneisen_parameter": 1.65, "slope_cm-1_per_GPa": 2.6, "kinetic_energy_and_motion": "O 54%, Mg 26%, Ta 20%"}, {"frequency_cm-1": 219, "symmetry": "Ag", "allowed_in": "Raman", "gruneisen_parameter": 0.54, "slope_cm-1_per_GPa": 1.0, "kinetic_energy_and_motion": "O 50%, Ta 41%"}, {"frequency_cm-1": 229, "symmetry": "Au", "allowed_in": "infrared", "gruneisen_parameter": -0.42, "slope_cm-1_per_GPa": -0.8, "kinetic_energy_and_motion": "O 84%"}, {"frequency_cm-1": 238, "symmetry": "Ag", "allowed_in": "Raman", "gruneisen_parameter": 0.64, "slope_cm-1_per_GPa": 1.3, "kinetic_energy_and_motion": "Ta 62%, O 33%"}, {"frequency_cm-1": 262, "symmetry": "Au", "allowed_in": "infrared", "gruneisen_parameter": -0.43, "slope_cm-1_per_GPa": -1.0, "kinetic_energy_and_motion": "O 81%"}, {"frequency_cm-1": 281, "symmetry": "Ag", "allowed_in": "Raman", "gruneisen_parameter": 0.91, "slope_cm-1_per_GPa": 2.2, "kinetic_energy_and_motion": "O 58%, Mg 32%"}, {"frequency_cm-1": 327, "symmetry": "Ag", "allowed_in": "Raman", "gruneisen_parameter": -0.1, "slope_cm-1_per_GPa": -0.3, "kinetic_energy_and_motion": "O 77%, Mg 21%"}, {"frequency_cm-1": 328, "symmetry": "Au", "allowed_in": "infrared", "gruneisen_parameter": -0.29, "slope_cm-1_per_GPa": -0.8, "kinetic_energy_and_motion": "O 56%, Mg 29%, Ta 15%"}, {"frequency_cm-1": 344, "symmetry": "Au", "allowed_in": "infrared", "gruneisen_parameter": 1.51, "slope_cm-1_per_GPa": 4.4, "kinetic_energy_and_motion": "O 68%, Mg 23%"}, {"frequency_cm-1": 365, "symmetry": "Au", "allowed_in": "infrared", "gruneisen_parameter": 0.74, "slope_cm-1_per_GPa": 2.3, "kinetic_energy_and_motion": "O 54%, Mg 39%"}, {"frequency_cm-1": 388, "symmetry": "Ag", "allowed_in": "Raman", "gruneisen_parameter": 0.91, "slope_cm-1_per_GPa": 3.0, "kinetic_energy_and_motion": "Mg 65%, O 21%"}, {"frequency_cm-1": 412, "symmetry": "Ag", "allowed_in": "Raman", "gruneisen_parameter": 0.86, "slope_cm-1_per_GPa": 3.0, "kinetic_energy_and_motion": "Mg 56%, O 41%"}, {"frequency_cm-1": 429, "symmetry": "Au", "allowed_in": "infrared", "gruneisen_parameter": 1.45, "slope_cm-1_per_GPa": 5.3, "kinetic_energy_and_motion": "O 66%, Mg 31%; stretches Ta–O and Mg–O"}, {"frequency_cm-1": 455, "symmetry": "Ag", "allowed_in": "Raman", "gruneisen_parameter": 1.25, "slope_cm-1_per_GPa": 4.8, "kinetic_energy_and_motion": "O 73%, Mg 27%; stretches Mg–O"}, {"frequency_cm-1": 468, "symmetry": "Au", "allowed_in": "infrared", "gruneisen_parameter": 1.64, "slope_cm-1_per_GPa": 6.5, "kinetic_energy_and_motion": "O 63%, Mg 33%; stretches Ta–O and Mg–O"}, {"frequency_cm-1": 497, "symmetry": "Ag", "allowed_in": "Raman", "gruneisen_parameter": 1.28, "slope_cm-1_per_GPa": 5.4, "kinetic_energy_and_motion": "O 86%; stretches Ta–O"}, {"frequency_cm-1": 515, "symmetry": "Ag", "allowed_in": "Raman", "gruneisen_parameter": 0.73, "slope_cm-1_per_GPa": 3.2, "kinetic_energy_and_motion": "O 94%; stretches Ta–O"}, {"frequency_cm-1": 517, "symmetry": "Au", "allowed_in": "infrared", "gruneisen_parameter": 0.54, "slope_cm-1_per_GPa": 2.4, "kinetic_energy_and_motion": "O 92%; stretches Mg–O"}, {"frequency_cm-1": 595, "symmetry": "Au", "allowed_in": "infrared", "gruneisen_parameter": 1.06, "slope_cm-1_per_GPa": 5.4, "kinetic_energy_and_motion": "O 83%; stretches Mg–O and Ta–O"}, {"frequency_cm-1": 652, "symmetry": "Au", "allowed_in": "infrared", "gruneisen_parameter": 1.01, "slope_cm-1_per_GPa": 5.6, "kinetic_energy_and_motion": "O 98%; stretches Ta–O"}, {"frequency_cm-1": 674, "symmetry": "Au", "allowed_in": "infrared", "gruneisen_parameter": 0.78, "slope_cm-1_per_GPa": 4.5, "kinetic_energy_and_motion": "O 95%; stretches Ta–O"}, {"frequency_cm-1": 697, "symmetry": "Ag", "allowed_in": "Raman", "gruneisen_parameter": 0.48, "slope_cm-1_per_GPa": 2.8, "kinetic_energy_and_motion": "O 93%; stretches Ta–O and Mg–O"}, {"frequency_cm-1": 711, "symmetry": "Ag", "allowed_in": "Raman", "gruneisen_parameter": 1.25, "slope_cm-1_per_GPa": 7.6, "kinetic_energy_and_motion": "O 96%; stretches Ta–O and Mg–O"}, {"frequency_cm-1": 834, "symmetry": "Ag", "allowed_in": "Raman", "gruneisen_parameter": 0.31, "slope_cm-1_per_GPa": 2.2, "kinetic_energy_and_motion": "O 97%; stretches Ta–O"}, {"frequency_cm-1": 869, "symmetry": "Au", "allowed_in": "infrared", "gruneisen_parameter": 0.68, "slope_cm-1_per_GPa": 5.0, "kinetic_energy_and_motion": "O 99%; stretches Ta–O"}], "bulk_modulus_GPa": 118, "percent_change_of_axes_for_1_percent_of_volume": {"a": 0.41, "b": 0.35, "c": 0.3}}, "structure": {"cell": {"a": 5.26, "b": 5.095, "c": 5.429, "alpha": 102.3, "beta": 101.92, "gamma": 92.88}, "sites": [["Mg", "2i", 0.034, 0.3414, 0.252], ["Ta", "2i", 0.4194, 0.2073, 0.8087], ["O", "1f", 0.5, 0, 0.5], ["O", "2i", 0.1254, 0.3201, 0.6163], ["O", "2i", 0.2594, 0.9268, 0.9398], ["O", "2i", 0.3279, 0.4743, 0.1276]], "relaxed_in": "r²SCAN", "starting_structure": "a guess, made by putting other elements into another crystal's structure, and relaxing or resizing it with learned potentials"}, "ground_state": {"method": "r²SCAN", "program": "dft", "energy_above_hull_meV_per_atom": 41, "magnetic_order": "none"}, "notes_on_the_results": {"notes": ["The line at 107 cm⁻¹ moves too unevenly on the two sides to have a single slope. Squeezing and stretching give Grüneisen parameters of 5.03 and 2.56. Any other figure for such a line is the mean of the two sides', and counts as no value.", "A separate calculation of its harmonic spectrum, by frozen waves, found no imaginary mode at its own wavevectors.", "The remaining notes are on the crystal's structure and ground state.", "The crystal's relaxation began in space group P-1 with 22 atoms in the primitive cell, and ended within 0.03 Å of a smaller cell in that group."]}, "run_times": {"this_property": ["r²SCAN relaxation in a fixed cell, 9 runs (11 atoms, 280 k-points): from 9 s (1 step) to 24 s (6 steps) on 16 vCPUs (AMD EPYC), summing to 2.8 min.", "r²SCAN DFPT Γ-point phonons with their ground state, 3 runs (11 atoms, 75 k-points): 13 to 15 s each on 16 vCPUs (AMD EPYC), summing to 42 s.", "Together these used 56 vCPU-minutes."]}}